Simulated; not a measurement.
{"formula": "Fr3LaSb2O6", "space_group": "P-3m1", "property": "relaxed structure and formation energy", "method": {"name": "r²SCAN", "program": "dft", "known_error": "On oxides and halides in our tests, it missed measured formation enthalpies by 0.07 eV per atom and volumes by 1% on average."}, "notes": ["A learned potential took the relaxation's first steps, and DFT finished it. No distortion of lower symmetry was looked for, except any that an order of spins or orbitals brings, so the crystal may be unstable against one.", "The values with spin–orbit coupling rest on a further run, with no atom moved. All the others leave it out.", "The hull is built from a list of measured and predicted phases of these elements, in the same method. Most of those were relaxed by a learned potential and then loosely by DFT, which in a few left the potential's cell as it was.", "A label such as Fr1 counts that element's sites, in the structure's order.", "Our list of phases has no other structure of this formula, so none was compared.", "Nearly all the compounds of Fr from which the hull is built are copies of like elements' compounds, so a missing competing phase is likelier than usual.", "Francium has no stable isotope, so this crystal is radioactive.", "The gap in r²SCAN is typically 20 to 30% too narrow, by our tests."], "structure": {"cell": {"a": 6.466, "c": 8.125}, "sites": [["Fr", "1a", 0, 0, 0], ["Fr", "2d", "1/3", "2/3", 0.3241], ["La", "1b", 0, 0, 0.5], ["Sb", "2d", "1/3", "2/3", 0.7812], ["O", "6i", 0.179, 0.821, 0.6708]], "relaxed_in": "r²SCAN", "before_relaxation": {"source": "a guess, made by putting other elements into another crystal's structure, with its cell estimated from like compounds, by learned potentials and a fit to DFT's volumes", "space_group": "P-3m1", "cell": {"a": 6.514, "c": 8.145}, "sites": [["Fr", "1a", 0, 0, 0], ["Fr", "2d", "1/3", "2/3", 0.3306], ["La", "1b", 0, 0, 0.5], ["Sb", "2d", "1/3", "2/3", 0.7919], ["O", "6i", 0.1775, 0.8225, 0.6768]]}}, "values": {"formation_energy_eV_per_atom": -2.074, "energy_above_hull_meV_per_atom": 0, "band_gap_eV": 3.36, "gap_is_direct": false, "least_direct_gap_eV": 3.43, "density_g_per_cm3": 6.48, "volume_Å3_per_atom": 24.51, "magnetic_order": "none", "formation_energy_with_spin_orbit_eV_per_atom": -2.072, "band_gap_with_spin_orbit_eV": 3.35, "least_direct_gap_with_spin_orbit_eV": 3.38, "dimensions_of_bonding": 3, "is_polar": false, "nearest_neighbours_Å": {"Sb–O": 1.95, "La–O": 2.44, "Fr–O": 3.24}, "neighbours": {"Fr1": "6 O at 3.34 Å", "Fr2": "9 O (6 at 3.24 and 3 at 3.30 Å)", "La": "6 O at 2.44 Å [LaO₆ octahedron]", "Sb": "3 O at 1.95 Å [SbO₃ trigonal pyramid]", "O": "1 Sb at 1.95 Å, 1 La at 2.44 Å and 4 Fr (2 at 3.24, 1 at 3.30 and 1 at 3.34 Å)"}, "shortest_distances_of_other_pairs_Å": {"Fr–Sb": 3.71, "Fr–La": 4.0}, "lowest_mixture_of_other_formulas": [{"formula": "Fr4Sb2O5", "space_group": "Cm", "share_of_atoms": 0.655, "formation_energy_eV_per_atom": -1.578, "structure_is_by_analogy": true}, {"formula": "La3SbO7", "space_group": "Cmcm", "share_of_atoms": 0.306, "formation_energy_eV_per_atom": -3.158, "structure_is_from": "the Materials Project"}, {"formula": "FrSb2", "space_group": "C2/m", "share_of_atoms": 0.024, "formation_energy_eV_per_atom": -0.417, "structure_is_by_analogy": true}, {"formula": "FrSbO2", "space_group": "C2/c", "share_of_atoms": 0.016, "formation_energy_eV_per_atom": -1.589, "structure_is_by_analogy": true}], "energy_above_that_mixture_meV_per_atom": -41}, "notes_on_the_results": {"notes": ["Through its 6 O, La shares corners with 6 Sb. Through its 3 O, Sb shares corners with 3 La. That count leaves out Fr.", "The formation energy is relative to bcc Fr (a calculated form, as the solid has never been made), double hcp La, rhombohedral Sb and O₂ molecules.", "The relaxed crystal is itself among the listed phases, one built by analogy with a form of Cs₃LaSb₂O₆.", "No moments survive from a start with parallel spins.", "The band gap is indirect, from L to K. The least direct gap lies at Γ."]}, "run_times": {"relaxation_and_ground_state": ["The learned potential PET-MAD, first guess at the structure, which DFT may not use (12 atoms): 9 s on 4 vCPUs (AMD EPYC).", "r²SCAN single point, 3 runs (12 atoms): from 14 s (18 k-points) to 25 s (36 k-points, spin-polarised) on 4 vCPUs (Intel Xeon), summing to 61 s.", "r²SCAN relaxation (12 atoms, 36 k-points, 6 steps): 56 s on 4 vCPUs (Intel Xeon).", "r²SCAN single point with band energies, 3 runs (12 atoms, 36 k-points): from 13 s (bands at 12 k-points) to 32 s (bands at 62 k-points) on 4 vCPUs (Intel Xeon), summing to 69 s.", "r²SCAN+SOC single point with band energies (12 atoms, 18 k-points, bands at 9 k-points): 29 s on 16 vCPUs (Intel Xeon).", "Together these used 21 vCPU-minutes."]}}